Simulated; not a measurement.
{"formula": "GdNi4B", "space_group": "P6/mmm", "property": "orbital make-up of the electronic states", "method": {"name": "r²SCAN, with Löwdin's projections of the states", "program": "our DFT code", "known_error": "In our tests on 61 crystals, our DFT code and VASP agreed within 0.05 eV on a centre and 1 point on a share nine times in ten, but another choice of orbitals often changes a share by 10 to 60% of itself, and typically moves a centre by 0.1 eV, or by 0.3 for an early metal's d and 0.7 for a metal's p."}, "notes": ["Our DFT code projects the states on free atoms' orbitals, made orthogonal by Löwdin's method, and our own script averages over energy, so counts and shares are approximate.", "A shell's centre is the mean energy of the middle 80% of its filled states, over all its element's atoms, and its marks are the means around their 10% and 90% points. Its count includes its share of the bonds, so a formally empty shell has one too.", "r²SCAN puts Gd's filled 4f states about 3 eV too high, and its empty ones too low.", "Energies are from the Fermi level, and states are counted down to −12 eV, or −17 for Gd 5d and B 2p. A shell may have gaps between its marks, so its centre is a mean and needn't be a level. Weight in a distant band can pull a mark far out, and the centre too.", "Densities of states are of both spins, and are converged to about 5%, except beside narrow peaks and in dips. Those at the Fermi level are averaged over about 0.1 eV, so beside a steep edge they take in its tail.", "The rest of the states lies in shells that aren't named, such as most elements' outer s, or in no orbital, as between the atoms. Most metals' empty p shells aren't projected on, so their neighbours' counts and shares take in part of that weight.", "The d shell of Gd is wide enough to take in part of the neighbours' states, so its weight in the filled states and at the Fermi level can be too high.", "These states are calculated without spin–orbit coupling, which would split Gd 4f.", "The remaining notes are on the crystal's structure and ground state.", "r²SCAN can choose the wrong magnetic order in a metal."], "structure": {"cell": {"a": 4.966, "c": 6.889}, "sites": [["Gd", "1a", 0, 0, 0], ["Gd", "1b", 0, 0, 0.5], ["Ni", "2c", "1/3", "2/3", 0], ["Ni", "6i", 0.5, 0, 0.2922], ["B", "2d", "1/3", "2/3", 0.5]], "relaxed_in": "r²SCAN", "starting_structure": "a calculated one from the Materials Project"}, "values": {"filled_shells": {"Gd 5d": {"electrons_per_atom": 2.3, "centre_eV": -3.06, "lower_mark_eV": -6.6, "upper_mark_eV": -0.9}, "Gd 4f": {"electrons_per_atom": 7.1, "centre_eV": -4.8, "lower_mark_eV": -4.9, "upper_mark_eV": -4.6}, "Ni 3d": {"electrons_per_atom": 8.8, "centre_eV": -2.15, "lower_mark_eV": -3.9, "upper_mark_eV": -0.7}, "B 2p": {"electrons_per_atom": 2.7, "centre_eV": -4.48, "lower_mark_eV": -6.7, "upper_mark_eV": -1.5}}, "states_at_the_fermi_level_per_eV_per_atom": 0.36, "mean_states_per_eV_per_atom_in_ranges_from_the_fermi_level": {"−1.5 to 0 eV": 1.32, "−0.3 to 0 eV": 0.39, "0 to 0.3 eV": 0.45, "0 to 1.5 eV": 0.53}, "shares_at_the_fermi_level_percent": {"Ni 3d": 61, "Gd 5d": 13, "B 2p": 10, "Gd 4f": 1, "the rest": 16}, "states_at_the_fermi_level_per_eV_per_atom_of_its_element": {"Gd 5d": 0.29, "Gd 4f": 0.018, "Ni 3d": 0.33, "B 2p": 0.21}}, "ground_state": {"method": "r²SCAN", "program": "our DFT code", "energy_above_hull_meV_per_atom": 0, "magnetic_order": "ferromagnetic"}, "notes_on_the_results": {"notes": ["Within 1.5 eV of the Fermi level the density of states, per eV and atom and averaged over about 0.1 eV, is highest (2.30) at the lower end of that range. Within 1.5 eV of the Fermi level it is lowest (0.36) at the Fermi level."]}, "run_times": {"this_property": ["Our DFT code, r²SCAN single point with density of states (12 atoms, 320 k-points, 2,250-point k-mesh for the density of states, spin-polarised): 44 s on 16 vCPUs (AMD EPYC)."]}}